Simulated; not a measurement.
{"film": "amorphous Ga–Zn oxide (Ga:Zn = 2:1)", "defect": "an oxygen vacancy", "method": "Plane-wave PAW DFT in VASP 6.6.1, with the potentials In_d, Ga_d_GW, Zn, O and H, at 450 eV, in a periodic amorphous cell of about 72 metal atoms, made self-consistent at the one k-point (¼, ¼, ¼). Each run begins with a rough one in PBEsol, which in a charged cell gives a BRMIX warning, as it starts from neutral atoms. Every run is a single point at a structure that r²SCAN relaxed in our DFT code, in a cell that a learned potential had quenched. A defect's structure is a minimum from a search about one site. It needn't be the lowest there, nor its charge the stable one. The cell has one defect for about 100 O, and a uniform background cancels any charge. Its O are matched to the perfect film's by the least movement, which also names any vacant site, and a distance from the defect is from the nearest of that site and its H. r²SCAN and LAK are meta-GGAs, and HSE06 is a screened hybrid. A hyperfine coupling, as ESR or ENDOR sees it, is between the cell's one unpaired electron and a nucleus, with the atoms at rest, scalar relativity and no spin–orbit coupling. It has an isotropic (Fermi contact) part and a dipolar one, and its principal values include both. The core's polarisation is included for O, and left out for the metals. The nuclear g-factors are 5.586 for ¹H, −0.758 for ¹⁷O, 1.231 for ¹¹⁵In, 1.344 for ⁶⁹Ga and 0.350 for ⁶⁷Zn, from PySCF's table. An atom's spin is that within its own sphere, so the atoms' spins add up to less than one, and H's small sphere holds only about 37% of a neutral H atom's. The spread is the share of the atoms over which the spin lies, by the participation ratio of their spins' sizes. The pattern's standard deviation is that in field of all the ESR lines together, resolved splittings included, from the couplings of all the cell's In, Ga and H, taken as those isotopes, over all directions, at a g of 2 and in a much greater field. It isn't one line's width, and where one nucleus gives most of it, ESR may see separate lines. In, Ga and Zn count as bonded to O within 2.65, 2.35 and 2.5 Å, and to H within 2.45, 2.2 and 2.25, and H to O within 1.3.", "film's_making": "The film is modelled by 8 cubic, periodic and stoichiometric cells of 168 atoms, with no surface and no hydrogen of their own. A learned potential cooled each from a melt, at 10 K/ps from 1,900 to 700 K, at no pressure. r²SCAN relaxed the cells to zero pressure, though a cube keeps a shear stress of about 1 GPa, and aged them: it put a vacancy (neutral, and +2) or a proton at each O, or a hydride beside each metal atom, relaxed, undid that and relaxed again, and kept any form that was over 0.04 eV lower with no O–O or metal–metal bond. A wider search can still find lower ones. A sputtered or ALD film isn't made so, and its structure may differ.", "known_errors": "Such a form is almost never the stable one, and many sites have none. Of about 2,100, 99% lay over the mean of the two neighbouring charges in HSE06, and a neutral H atom by 1.7 to 3.2 eV. In eight small radicals in r²SCAN, each element's largest principal values were on average within 3% of those of PySCF with all electrons. In another, whose spin lies in a p orbital of O, r²SCAN's isotropic part there was 50% too large, and HSE06's 4%. At a Zn with spin in its d shell, the core's term that is left out can exceed the isotropic coupling. In six defects' cells in r²SCAN, four k-points moved the largest isotropic coupling by at most 3%, though in three the gap closed, so a larger cell, which wasn't tried, might not hold the electron so. LAK's and HSE06's values are at r²SCAN's structure, and would differ at their own. No second code has repeated a film.", "lab_check": "Against the largest principal values at ten nuclei, of interstitial Zn in ZnSe, H in CaF₂, muonium in MgO and the radicals ZnH, GaO and InO, HSE06's median miss was 5%, with eight within 30%, which passes our bars of 15% and three quarters. r²SCAN's was 5%, and LAK's 6%. But the only Ga and In among them, in GaO and InO, were 46 and 68% too small in HSE06, 30 and 44% in r²SCAN, and 10 and 12% in LAK. We found no measured coupling of a vacancy, or in a film.", "series": "Hyperfine couplings: oxygen vacancies in amorphous Ga–Zn oxide (Ga:Zn = 2:1)", "cell": {"name": "cell 3, site 93", "atoms_with_no_defect": "Ga48 Zn24 O96", "side_Å": 12.69, "film's_density_g/cm³": 5.08}, "charge": "+1", "metals_about_the_vacant_site_in_the_perfect_film": "Ga2Zn2", "atoms_within_4_Å_of_the_defect_or_described_below,_by_their_numbers_in_this_cell,_xyz_in_Å": "the vacant site: 0.00 0.00 0.00; Ga 21: 0.41 -1.45 -1.60; O 110: -0.37 -2.18 -0.12; Ga 40: -0.43 2.03 -0.89; Zn 60: -0.52 -1.52 1.75; O 142: 0.11 0.10 -2.54; Zn 59: 2.16 1.38 0.35; O 92: 1.87 0.11 1.80; O 141: -2.08 1.53 -1.58; O 145: 2.27 -1.60 -1.42; O 113: -0.89 -0.27 3.18; O 90: -2.76 1.22 1.41; O 129: 2.82 1.23 -1.47; O 121: -3.13 -1.48 -0.05; O 157: -0.06 2.25 2.69; Ga 28: -1.54 0.63 -3.12; O 117: -0.12 3.57 0.06; O 93: 1.09 -2.73 2.03; Ga 39: 1.15 0.99 3.35; Ga 17: 2.57 -1.56 2.12; Zn 69: 1.64 1.38 -3.11; O 104: 0.39 2.86 -2.48; Zn 65: -2.17 -3.18 0.19; Ga 27: -1.81 1.44 3.18; Ga 13: -3.81 -0.31 1.13; Ga 19: -0.61 3.70 -3.87; Zn 56: -3.28 2.94 -2.21", "electrons": "one more than O²⁻, OH⁻, H⁻ and H₂ need", "spin's_spread": {"r²SCAN": 0.034, "LAK": 0.034, "HSE06": 0.029}, "atom_with_the_most_spin_in_its_sphere": {"r²SCAN": "Ga 40", "LAK": "Ga 40", "HSE06": "Ga 40"}, "nuclei,_which_are_any_H_and_the_atoms_with_the_most_spin_or_contact_density": [{"nucleus": "⁶⁹Ga of atom 40", "neighbours": "O at 1.84, 1.85 and 1.97 Å; nearest metal Zn at 2.80 Å", "from_the_defect_Å": 2.26, "in_the_perfect_film": "O at 1.82, 1.85, 1.85 and 1.96 Å; nearest metal Zn at 2.90 Å", "moved_from_there_Å": 1.2, "spin_in_s,_p_and_d": {"r²SCAN": "0.111 0.106 0.010", "LAK": "0.114 0.105 0.008", "HSE06": "0.116 0.110 0.012"}, "isotropic_coupling_MHz": {"r²SCAN": 2164, "LAK": 2250, "HSE06": 2231}, "principal_values_MHz": {"r²SCAN": [2094, 2099, 2299], "LAK": [2176, 2180, 2395], "HSE06": [2159, 2162, 2373]}}, {"nucleus": "¹⁷O of atom 117", "neighbours_(and_how_many_O_each_metal_has)": "Ga at 1.84 Å (3 O), Ga at 1.93 Å (5 O), Zn at 2.09 Å (4 O)", "from_the_defect_Å": 3.57, "in_the_perfect_film": "Ga at 1.85 Å (4 O), Ga at 1.98 Å (5 O), Zn at 2.15 Å (4 O), Zn at 2.23 Å (5 O)", "moved_from_there_Å": 0.82, "spin_in_s,_p_and_d": {"r²SCAN": "0.006 0.102 0.000", "LAK": "0.007 0.104 0.000", "HSE06": "0.007 0.101 0.000"}, "isotropic_coupling_MHz": {"r²SCAN": -54.0, "LAK": -58.1, "HSE06": -52.0}, "principal_values_MHz": {"r²SCAN": [-33.3, -33.4, -95.2], "LAK": [-38.3, -38.8, -97.2], "HSE06": [-31.0, -31.6, -93.5]}}, {"nucleus": "⁶⁷Zn of atom 59", "neighbours": "O at 1.94, 1.95 and 2.00 Å; nearest metal Ga at 2.94 Å", "from_the_defect_Å": 2.58, "in_the_perfect_film": "O at 1.97, 2.00, 2.15, 2.20 and 2.23 Å; nearest metal Ga at 2.90 Å", "moved_from_there_Å": 0.47, "spin_in_s,_p_and_d": {"r²SCAN": "0.018 0.022 0.014", "LAK": "0.016 0.022 0.015", "HSE06": "0.019 0.024 0.012"}, "isotropic_coupling_MHz": {"r²SCAN": 80.6, "LAK": 68.4, "HSE06": 81.6}, "principal_values_MHz": {"r²SCAN": [73.8, 76.1, 92.0], "LAK": [61.0, 63.4, 80.7], "HSE06": [74.8, 76.8, 93.2]}}, {"nucleus": "¹⁷O of atom 142", "neighbours_(and_how_many_O_each_metal_has)": "Ga at 1.83 Å (4 O), Ga at 1.83 Å (4 O), Zn at 2.07 Å (4 O)", "from_the_defect_Å": 2.55, "in_the_perfect_film": "Ga at 1.81 Å (4 O), Ga at 1.91 Å (5 O), Zn at 2.06 Å (4 O), Zn at 2.31 Å (4 O)", "moved_from_there_Å": 0.43, "spin_in_s,_p_and_d": {"r²SCAN": "0.004 0.037 0.000", "LAK": "0.004 0.040 0.000", "HSE06": "0.004 0.034 0.000"}, "isotropic_coupling_MHz": {"r²SCAN": -37.4, "LAK": -39.5, "HSE06": -36.9}, "principal_values_MHz": {"r²SCAN": [-29.6, -29.8, -52.9], "LAK": [-31.5, -31.7, -55.3], "HSE06": [-29.4, -29.6, -51.7]}}, {"nucleus": "⁶⁷Zn of atom 56", "neighbours": "O at 1.93, 1.94, 1.96 and 1.99 Å; nearest metal Ga at 3.02 Å", "from_the_defect_Å": 4.93, "in_the_perfect_film": "O at 1.93, 1.94, 1.95 and 2.00 Å; nearest metal Ga at 3.00 Å", "moved_from_there_Å": 0.05, "spin_in_s,_p_and_d": {"r²SCAN": "0.002 0.002 0.002", "LAK": "0.002 0.002 0.002", "HSE06": "0.002 0.002 0.001"}, "isotropic_coupling_MHz": {"r²SCAN": 9.9, "LAK": 9.0, "HSE06": 8.4}, "principal_values_MHz": {"r²SCAN": [9.3, 9.4, 11.0], "LAK": [8.4, 8.5, 10.1], "HSE06": [7.8, 7.9, 9.3]}}, {"nucleus": "⁶⁹Ga of atom 19", "neighbours": "O at 1.85, 1.90, 1.94, 1.97 and 2.08 Å; nearest metal Ga at 2.91 Å", "from_the_defect_Å": 5.39, "in_the_perfect_film": "O at 1.82, 1.86, 1.95, 1.96 and 2.10 Å; nearest metal Ga at 2.91 Å", "moved_from_there_Å": 0.06, "spin_in_s,_p_and_d": {"r²SCAN": "0.002 0.002 0.000", "LAK": "0.002 0.002 0.000", "HSE06": "0.002 0.002 0.000"}, "isotropic_coupling_MHz": {"r²SCAN": 46.0, "LAK": 42.1, "HSE06": 41.6}, "principal_values_MHz": {"r²SCAN": [44.5, 44.8, 48.6], "LAK": [40.5, 40.8, 44.9], "HSE06": [40.2, 40.4, 44.4]}}], "ESR_pattern's_standard_deviation_mT": {"whole": {"r²SCAN": 86.6, "LAK": 90.0, "HSE06": 89.2}, "without_the_nucleus_that_adds_most": {"r²SCAN": 2.8, "LAK": 2.5, "HSE06": 2.3}}, "run_times": ["r²SCAN single point with spin, and hyperfine couplings, in VASP (167 atoms): 1,687 s on 16 vCPUs (AMD EPYC).", "LAK single point with spin, and hyperfine couplings, in VASP (167 atoms): 3,008 s on 16 vCPUs (AMD EPYC).", "HSE06 single point with spin, and hyperfine couplings, in VASP (167 atoms): 2,641 s on 32 vCPUs (AMD EPYC)."]}